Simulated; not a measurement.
{"formula": "TaNb11", "space_group": "Immm", "property": "surface energy and work function", "of": {"face": "(0 0 1)", "termination": "4 Nb, with TaNb3 at 1.66 Å beneath it as cut"}, "method": {"name": "r²SCAN on a slab", "program": "dft", "known_error": "In our r²SCAN tests, work functions were 0.2 eV too low on average and up to 0.7 (37 faces of 16 crystals), and five elements' mean surface energies within 21% of measurement; compounds' are untested."}, "notes": ["The surface stress is rough: in our test on one face of a metal, it went from 0.8 to 1.9 N/m with the mesh and the thickness.", "The cut breaks 50.4 Nb–Nb (2.84 to 3.31 Å) and 4.6 Ta–Nb (3.30 Å) bonds per nm², for the two new faces together.", "The slab is bare and stoichiometric. A learned potential (PET-OMat) chose its cut and starting positions, from which r²SCAN relaxed it. A reconstruction may have been missed, and no other thickness was tried.", "The values leave out spin–orbit coupling."], "values": {"surface_energy_J_per_m2": 2.43, "work_function_eV": 3.55, "tensile_surface_stress_averaged_over_directions_N_per_m": 1.1, "outer_atoms_move_out_from_slab_middle_A": {"Nb": -0.18}}, "structure": {"cell": {"a": 4.638, "b": 9.409, "c": 9.913}, "sites": [["Ta", "2a", 0, 0, 0], ["Nb", "2d", 0.5, 0, 0.5], ["Nb", "4h", 0, 0.2537, 0.5], ["Nb", "4i", 0, 0, 0.3327], ["Nb", "4j", 0.5, 0, 0.168], ["Nb", "8l", 0, 0.2513, 0.1665]], "relaxed_in": "r²SCAN", "starting_structure": "a guess, made by putting other elements into another crystal's structure, and relaxing or resizing it with learned potentials", "slab": {"atoms": 36, "thickness_A": 14.9, "surface_cell": {"a": 4.64, "b": 9.41, "gamma": 90.0}}}, "ground_state": {"method": "r²SCAN", "program": "dft", "energy_above_hull_meV_per_atom": 1, "magnetic_order": "none"}, "run_times": {"this_property": ["The learned potential PET-OMat, first guess at the structure, which DFT may not use (12 atoms): 14 s on 4 vCPUs (AMD EPYC).", "The learned potential PET-OMat, screening and relaxations of candidate slabs, 4 runs (at most 112 atoms): from 24 s (1 face) to 3.2 min (14 faces) on 16 vCPUs (AMD EPYC), summing to 5.2 min.", "r²SCAN relaxation in a fixed cell, 4 runs (cell with vacuum): from 35 s (60 atoms, 16 k-points, 5 steps) to 2.4 min (48 atoms, 20 k-points, 7 steps) on 16 vCPUs, summing to 4.5 min.", "r²SCAN single point, 8 runs: from 33 s (36 atoms, 72 k-points, cell with vacuum) to 2.7 min (48 atoms, 48 k-points, cell with vacuum) on 16 vCPUs, summing to 11 min.", "Together these used 5.6 vCPU-hours.", "These runs were for 4 cuts of its faces together."]}}